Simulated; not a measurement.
{"formula": "Ca2ZnFeO6", "space_group": "R-3", "property": "magnetocrystalline anisotropy and orbital moments", "method": {"name": "r²SCAN with spin–orbit coupling, by second variation with a local stand-in for r²SCAN's exchange–correlation kernel in the spins' response", "program": "dft", "known_error": "On 20 ferromagnetic metals in our tests, given their measured structures and orders, it had the measured easy direction for 15 and the anisotropy constant within a factor of two for 10, but another order can reverse its sign."}, "notes": ["The finest k-mesh has 2,744 points, with 70 empty bands and a smearing of 0.1 eV.", "The remaining notes are on the crystal's structure and ground state.", "r²SCAN+U can choose the wrong magnetic order, or give one to a crystal that really has none."], "caution": "The crystal's structure or ground state is in some doubt; see the notes after the results.", "values": {"anisotropy_constant_MJ_per_m3": null}, "structure": {"cell": {"a": 5.436, "c": 12.7}, "sites": [["Ca", "6c", 0, 0, 0.2514], ["Zn", "3a", 0, 0, 0], ["Fe", "3b", 0, 0, 0.5], ["O", "18f", 0.0157, 0.4368, 0.2488]], "relaxed_in": "r²SCAN+U (U = 2.5 eV on Fe)", "starting_structure": "a calculated one from the Alexandria database"}, "ground_state": {"method": "r²SCAN+U", "program": "dft", "energy_above_hull_meV_per_atom": 119, "magnetic_order": "ferromagnetic"}, "notes_on_the_results": {"notes": ["None of the figures below is given as a value, since it is an oxide or a halide that comes out as a metal, which is often false and then spoils the anisotropy.", "Spin–orbit coupling is added to the collinear state by second variation. In r²SCAN the spin moments within atomic spheres are Zn 0.06, Fe 2.37, O 0.20 μB. This calculation leaves out the U, so its moments and gap differ from the ground state's. The net spin moment gives μ₀M = 0.43 T.", "The easy axis comes out as c. Spins at right angles to it, along a, cost 0.056 meV per magnetic atom more, so K = 0.083 MJ/m³, to within about 0.001 from the k-points and their smearing.", "Orbital moments within atomic spheres, in second variation, with the spins along c and then along a, and positive where parallel to the atom's spin: Zn 0.004 and 0.004; O 0.002 and 0.003 μB.", "The remaining notes are on the crystal's structure and ground state.", "The crystal comes out as a metal with its U, which suits insulators: a U favours moments, and an order of charges or orbitals that would open a gap can be missed."]}, "run_times": {"this_property": ["r²SCAN single point with force-theorem magnetic anisotropy, 2 runs (10 atoms, 7×7×7 k-mesh, spin-polarised): 85 s and 2.5 min (14×14×14 k-mesh for the non-self-consistent bands) on 16 vCPUs (Intel Xeon).", "pymatgen, Ewald sums of magnetic dipoles: 1 s on 4 vCPUs (Intel Xeon).", "Together these used 62 vCPU-minutes."]}}